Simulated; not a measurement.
{"formula": "Pd8Pt2Ge", "space_group": "C2/m", "property": "orbital make-up of the electronic states", "method": {"name": "r²SCAN, with Löwdin's projections of the states", "program": "our DFT code", "known_error": "In our tests on 61 crystals, our DFT code and VASP agreed within 0.05 eV on a centre and 1 point on a share nine times in ten, but another choice of orbitals often changes a share by 10 to 60% of itself, and typically moves a centre by 0.1 eV, or by 0.3 for an early metal's d and 0.7 for a metal's p."}, "notes": ["Our DFT code projects the states on free atoms' orbitals, made orthogonal by Löwdin's method, and our own script averages over energy, so counts and shares are approximate.", "A shell's centre is the mean energy of the middle 80% of its filled states, over all its element's atoms, and its marks are the means around their 10% and 90% points. Its count includes its share of the bonds, so a formally empty shell has one too.", "Energies are from the Fermi level, and states are counted down to −12 eV, or −17 for Ge 4s and Ge 4p. A shell may have gaps between its marks, so its centre is a mean and needn't be a level. Weight in a distant band can pull a mark far out, and the centre too.", "Densities of states are of both spins, and are converged to about 5%, except beside narrow peaks and in dips. Those at the Fermi level are averaged over about 0.1 eV, so beside a steep edge they take in its tail.", "The rest of the states lies in shells that aren't named, such as most elements' outer s, or in no orbital, as between the atoms. Most metals' empty p shells aren't projected on, so their neighbours' counts and shares take in part of that weight.", "These states are calculated without spin–orbit coupling, which would split Pt 5d."], "values": {"filled_shells": {"Pd 4d": {"electrons_per_atom": 9.3, "centre_eV": -2.72, "lower_mark_eV": -5.0, "upper_mark_eV": -0.6}, "Pt 5d": {"electrons_per_atom": 9.0, "centre_eV": -2.93, "lower_mark_eV": -5.2, "upper_mark_eV": -0.5}, "Ge 4s": {"electrons_per_atom": 1.4, "centre_eV": -9.21, "lower_mark_eV": -10.3, "upper_mark_eV": -2.3}, "Ge 4p": {"electrons_per_atom": 2.5, "centre_eV": -4.42, "lower_mark_eV": -5.9, "upper_mark_eV": -1.5}}, "states_at_the_fermi_level_per_eV_per_atom": 1.15, "mean_states_per_eV_per_atom_in_ranges_from_the_fermi_level": {"−1.5 to 0 eV": 1.54, "−0.3 to 0 eV": 1.5, "0 to 0.3 eV": 0.78, "0 to 1.5 eV": 0.43}, "shares_at_the_fermi_level_percent": {"Pd 4d": 68, "Pt 5d": 25, "Ge 4p": 2, "Ge 4s": 1, "the rest": 5}, "states_at_the_fermi_level_per_eV_per_atom_of_its_element": {"Pd 4d": 1.08, "Pt 5d": 1.56, "Ge 4s": 0.11, "Ge 4p": 0.22}}, "structure": {"cell": {"a": 14.035, "b": 3.944, "c": 6.119, "beta": 104.97}, "sites": [["Pd", "4i", 0.0893, 0, 0.4419], ["Pd", "4i", 0.1794, 0, 0.9068], ["Pd", "4i", 0.3653, 0, 0.8254], ["Pd", "4i", 0.4558, 0, 0.2706], ["Pt", "4i", 0.2752, 0, 0.3677], ["Ge", "2a", 0, 0, 0]], "relaxed_in": "r²SCAN", "starting_structure": "a calculated one from the Alexandria database"}, "ground_state": {"method": "r²SCAN", "program": "our DFT code", "energy_above_hull_meV_per_atom": 36, "magnetic_order": "none"}, "notes_on_the_results": {"notes": ["Within 1.5 eV of the Fermi level the density of states, per eV and atom and averaged over about 0.1 eV, is highest (1.79) at the lower end of that range. Within 1.5 eV of the Fermi level it is lowest (0.30) at +0.95 eV."]}, "run_times": {"this_property": ["Our DFT code, r²SCAN single point with density of states (11 atoms, 486 k-points, 3,179-point k-mesh for the density of states): 1.9 min on 16 vCPUs (Intel Xeon)."]}}